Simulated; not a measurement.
{"formula": "CeMo2SbO9", "space_group": "C2/c", "property": "orbital make-up of the electronic states", "method": {"name": "r²SCAN+U (U = 1 eV on Ce and 2.7 eV on Mo), with Löwdin's projections of the states", "program": "dft", "known_error": "We haven't tested it with a U on an f shell, and without a U another choice of orbitals often changes a share by 10 to 60% of itself, and typically moves a centre by 0.1 eV, or by 0.3 for an early metal's d and 0.7 for a metal's p."}, "notes": ["The DFT code projects the states on free atoms' orbitals, made orthogonal by Löwdin's method, and our own script averages over energy, so counts and shares are approximate.", "A shell's centre is the mean energy of the middle 80% of its filled states, over all its element's atoms, and its marks are the means around their 10% and 90% points. Its count includes its share of the bonds, so a formally empty shell has one too.", "What a shell has below the lowest energy that is counted, as in the 2s bands of N, O and F, is left out, so its count can be short.", "Energies are from the valence-band top, and states are counted down to −12 eV, or −17 for Sb 5s. A shell may have gaps between its marks, so its centre is a mean and needn't be a level. Weight in a distant band can pull a mark far out, and the centre too.", "The U lowers the filled states of the shell that it acts on and raises the empty ones, so these figures depend on its size.", "The shares of the highest filled and the lowest empty state are means over any states that are degenerate with them. Those within 0.3 eV can differ, since a flatter band nearby can outweigh that state.", "The rest of the states lies in shells that aren't named, such as most elements' outer s, or in no orbital, as between the atoms. Most metals' empty p shells aren't projected on, so their neighbours' counts and shares take in part of that weight.", "The d shell of Ce is wide enough to take in part of the neighbours' states, so its weight in the filled states can be too high.", "These states are calculated without spin–orbit coupling, which would split Ce 4f and Sb 5p.", "The remaining notes are on the crystal's structure and ground state.", "In our tests on UO₂, CeO₂ and CeF₃, the gap in r²SCAN+U was about 1 to 3 eV too narrow (against the measured gaps in Chen and Kaltsoyannis, J. Phys. Chem. C 126, 11426, 2022; Lukens et al., Chemical Science, 2023; and Itoh et al., Journal of Luminescence, 2009).", "r²SCAN+U can choose the wrong magnetic order, or give one to a crystal that really has none."], "caution": "The crystal's structure or ground state is in some doubt; see the notes after the results.", "structure": {"cell": {"a": 13.158, "b": 14.568, "c": 10.949, "beta": 123.57}, "sites": [["Ce", "4e", 0, 0.124, 0.25], ["Ce", "4e", 0, 0.6754, 0.25], ["Mo", "8f", 0.1543, 0.1058, 0.0284], ["Mo", "8f", 0.2488, 0.186, 0.6984], ["Sb", "8f", 0.134, 0.4864, 0.5369], ["O", "8f", 0.0178, 0.443, 0.5986], ["O", "8f", 0.0773, 0.0181, 0.9027], ["O", "8f", 0.0848, 0.2107, 0.9424], ["O", "8f", 0.1224, 0.2634, 0.2796], ["O", "8f", 0.1438, 0.0874, 0.1808], ["O", "8f", 0.1431, 0.1609, 0.5137], ["O", "8f", 0.1831, 0.2637, 0.7582], ["O", "8f", 0.1918, 0.4076, 0.9292], ["O", "8f", 0.2049, 0.4209, 0.1971]], "relaxed_in": "r²SCAN+U (U = 1 eV on Ce and 2.7 eV on Mo)", "starting_structure": "a calculated one from the Materials Project"}, "values": {"filled_shells": {"Ce 5d": {"electrons_per_atom": 1.0, "centre_eV": -5.61, "lower_mark_eV": -7.2, "upper_mark_eV": -3.8}, "Ce 4f": {"electrons_per_atom": 1.2, "centre_eV": -0.38, "lower_mark_eV": -3.8, "upper_mark_eV": 0.0}, "Mo 4d": {"electrons_per_atom": 3.4, "centre_eV": -6.43, "lower_mark_eV": -7.2, "upper_mark_eV": -5.3}, "Sb 5s": {"electrons_per_atom": 1.5, "centre_eV": -7.93, "lower_mark_eV": -10.9, "upper_mark_eV": -2.6}, "Sb 5p": {"electrons_per_atom": 1.5, "centre_eV": -5.41, "lower_mark_eV": -7.5, "upper_mark_eV": -2.5}, "O 2p": {"electrons_per_atom": 4.8, "centre_eV": -4.81, "lower_mark_eV": -7.0, "upper_mark_eV": -3.3}}, "shares_within_0.3_eV_of_the_valence_band_top_percent": {"Ce 4f": 97, "O 2p": 1, "Mo 4d": 1}, "shares_within_0.3_eV_of_the_conduction_band_bottom_percent": {"Mo 4d": 47, "O 2p": 25, "Ce 4f": 10, "Ce 5d": 6, "Sb 5p": 5, "the rest": 5}, "shares_of_the_highest_filled_state_percent": {"Ce 4f": 98, "O 2p": 1, "Mo 4d": 1}, "shares_of_the_lowest_empty_state_percent": {"Mo 4d": 47, "O 2p": 21, "Sb 5p": 9, "Ce 4f": 8, "Ce 5d": 8, "the rest": 6}, "other_spins_edge_below_the_valence_band_top_eV": 2.29, "other_spins_edge_above_the_conduction_band_bottom_eV": 0.05, "top_and_bottom_have_opposite_spins": false}, "ground_state": {"method": "r²SCAN+U", "program": "dft", "energy_above_hull_meV_per_atom": 11, "magnetic_order": "ferromagnetic", "kind_of_order_is_decided_in_this_method": false}, "notes_on_the_results": {"notes": ["The remaining notes are on the crystal's structure and ground state.", "The magnetic order is undecided, since the lowest states are too close to rank with confidence.", "The electrons with a U may settle in several states, and this is the lowest that a search found in this cell."]}, "run_times": {"this_property": ["r²SCAN+U single point with density of states (52 atoms, 3×3×3 k-mesh, 294-point k-mesh for the density of states, spin-polarised): 9.9 min on 16 vCPUs (AMD EPYC)."]}}